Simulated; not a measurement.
{"material": "amorphous Hf₀.₆Al₀.₄O₁.₈ on GaSb", "family": "amorphous insulators on silicon, germanium and other cubic channels", "design": {"channel": "GaSb", "host": "Hf", "guest": "Al", "share": 0.4, "nitrogen": 0}, "what": "one cell of amorphous Hf₀.₆Al₀.₄O₁.₈", "formula": "Al16Hf24O72", "method": "Quenched from the melt with the learned potential PET-MAD, which also gave the vibrations, and relaxed with its cell in r²SCAN (our DFT code). The gap with vibrations is from one snapshot, so its difference from the gap at rest is noisy. A gap is at Γ. It passes over one filled level for every 20 anions, and up to as many empty ones that are spread over fewer than ten atoms. The optical permittivity is from r²SCAN in VASP.", "check_against_measurements": {"summary": "This method failed its check, against internal photoemission from one group on 12 channels and photoemission from seven groups on silicon. Between channels, a change in the insulator's conduction edge over the channel's valence edge was 0.68 eV off (root mean square), where 0.5 was allowed and predicting no change gives 0.70. A change of insulator was 0.69 eV off for electrons, against 0.64, and 0.87 for holes, against 0.92. Without silica, both were about twice as far off as predicting no change. Against internal photoemission, the conduction edges of insulators other than silica lay 0.5 eV too low on silicon, on average, and 0.5 eV too high on germanium. Barriers for holes were 0.7 eV too high on average, and Al₂O₃'s and HfO₂'s on silicon 0.9 to 2.3 eV too high. Nine of the alloy channels weren't compared, SiGe among them. The channel's gap, which the barrier for electrons subtracts, is unchecked, as are the density, the permittivity and the bonds.", "properties": {}}, "caveats": ["By our own rule, a cell is partly crystallised if its cations' strongest Bragg peak is over half a perfect crystal's. Glassy ones have 0.15 to 0.4 of it, and some lie between.", "The hybrid's gaps of these glasses can miss those of real films by about 2 eV either way. Silica's is 9.9 eV against a measured 8.9 (Afanas'ev and Stesmans, 2000)."], "quench_ps": 14.1, "partly_crystallised": false, "density_g_cm3": 6.548, "optical_permittivity_zz": 3.364, "gap_ev": {"r2scan": 4.784, "hse06": 5.866, "dielectric_dependent_pbe0": 7.07, "dielectric_dependent_pbe0_with_vibrations": 6.789}, "cations": {"Al": {"anions_around": 4.188, "median_bond_angstrom": 1.779}, "Hf": {"anions_around": 5.958, "median_bond_angstrom": 2.079}}, "largest_force_left_ev_angstrom": 0.03, "structure_from_learned_potential": {"lattice_angstrom": [[11.371, 0.0, 0.0], [0.0, 11.371, 0.0], [0.0, 0.0, 11.371]], "sites_fractional": [["Al", 0.0008, 0.3301, 0.0463], ["O", 0.2239, 0.4164, 0.7573], ["Hf", 0.9426, 0.5473, 0.4736], ["O", 0.6888, 0.236, 0.2803], ["Hf", 0.6931, 0.6754, 0.3048], ["Al", 0.4988, 0.0308, 0.3342], ["Al", 0.6212, 0.22, 0.7352], ["O", 0.7407, 0.3526, 0.4592], ["O", 0.7617, 0.0357, 0.6002], ["O", 0.4845, 0.9137, 0.5684], ["O", 0.1989, 0.9881, 0.5414], ["Hf", 0.381, 0.3984, 0.6844], ["Hf", 0.0103, 0.9212, 0.8987], ["O", 0.6789, 0.3182, 0.01], ["O", 0.7432, 0.7994, 0.1826], ["O", 0.0405, 0.6645, 0.5636], ["O", 0.3693, 0.703, 0.9755], ["Hf", 0.0622, 0.3428, 0.7874], ["O", 0.0329, 0.7925, 0.365], ["Al", 0.4403, 0.512, 0.438], ["O", 0.2568, 0.3525, 0.2547], ["O", 0.7965, 0.5775, 0.5565], ["Al", 0.2168, 0.501, 0.2565], ["Hf", 0.399, 0.7306, 0.2991], ["O", 0.8495, 0.8719, 0.9713], ["O", 0.5207, 0.3285, 0.7899], ["O", 0.2719, 0.7778, 0.197], ["O", 0.4016, 0.5253, 0.8171], ["O", 0.055, 0.2043, 0.658], ["O", 0.7603, 0.8005, 0.6952], ["Hf", 0.5797, 0.8448, 0.1112], ["Hf", 0.4596, 0.0783, 0.6274], ["O", 0.5853, 0.2106, 0.5798], ["O", 0.6222, 0.7768, 0.952], ["O", 0.8026, 0.6036, 0.9773], ["Hf", 0.1399, 0.8159, 0.5175], ["Al", 0.219, 0.2467, 0.9966], ["O", 0.8685, 0.6257, 0.3217], ["Hf", 0.7848, 0.7394, 0.8722], ["O", 0.6899, 0.4999, 0.2386], ["O", 0.1854, 0.8637, 0.9391], ["O", 0.1786, 0.0259, 0.2751], ["Hf", 0.6542, 0.1767, 0.1191], ["Al", 0.9054, 0.8793, 0.4004], ["O", 0.5409, 0.6923, 0.1838], ["O", 0.4245, 0.5608, 0.591], ["Al", 0.8364, 0.1745, 0.8936], ["Hf", 0.2042, 0.0956, 0.7143], ["Hf", 0.1865, 0.7221, 0.0599], ["Hf", 0.0785, 0.6494, 0.7434], ["O", 0.5041, 0.3836, 0.3615], ["Al", 0.1331, 0.0754, 0.1409], ["O", 0.7643, 0.2298, 0.7727], ["O", 0.2686, 0.1082, 0.0586], ["Hf", 0.2731, 0.4981, 0.9393], ["Hf", 0.93, 0.0511, 0.6446], ["Al", 0.0054, 0.6762, 0.262], ["O", 0.9708, 0.9154, 0.5385], ["Hf", 0.666, 0.8901, 0.5558], ["O", 0.0841, 0.5546, 0.3153], ["O", 0.2218, 0.7471, 0.6672], ["O", 0.1265, 0.3876, 0.9628], ["O", 0.5416, 0.6287, 0.392], ["O", 0.0784, 0.9716, 0.7389], ["O", 0.5597, 0.0797, 0.7611], ["O", 0.9437, 0.2839, 0.9088], ["O", 0.3331, 0.5657, 0.336], ["O", 0.9128, 0.1627, 0.4937], ["O", 0.7602, 0.8133, 0.4263], ["O", 0.4447, 0.9434, 0.0215], ["O", 0.1595, 0.6259, 0.8968], ["O", 0.6648, 0.6121, 0.7863], ["O", 0.6638, 0.0006, 0.1375], ["O", 0.9017, 0.0496, 0.8263], ["Hf", 0.7437, 0.4731, 0.0695], ["O", 0.5516, 0.4909, 0.9956], ["O", 0.8114, 0.1252, 0.0421], ["Hf", 0.843, 0.96, 0.1288], ["Hf", 0.3491, 0.2809, 0.3741], ["O", 0.5138, 0.1842, 0.0024], ["O", 0.3817, 0.099, 0.4204], ["O", 0.4792, 0.1284, 0.2139], ["O", 0.8944, 0.4067, 0.117], ["O", 0.1733, 0.1918, 0.8557], ["O", 0.0218, 0.9927, 0.0665], ["O", 0.3501, 0.3384, 0.9795], ["O", 0.1772, 0.2098, 0.4392], ["O", 0.4867, 0.8896, 0.2772], ["O", 0.8859, 0.9837, 0.2919], ["O", 0.3088, 0.7787, 0.455], ["Al", 0.7053, 0.657, 0.645], ["Hf", 0.41, 0.7403, 0.6071], ["O", 0.9676, 0.7602, 0.8191], ["O", 0.0266, 0.7248, 0.1204], ["O", 0.0122, 0.3968, 0.5052], ["O", 0.6251, 0.0358, 0.422], ["Al", 0.5151, 0.3379, 0.9508], ["O", 0.3368, 0.2077, 0.6577], ["Al", 0.2237, 0.0647, 0.4113], ["Al", 0.4177, 0.0882, 0.0753], ["Hf", 0.3563, 0.8675, 0.8874], ["Al", 0.0419, 0.2517, 0.5019], ["O", 0.3422, 0.3882, 0.5066], ["O", 0.3379, 0.9914, 0.7588], ["O", 0.4492, 0.7687, 0.7757], ["O", 0.5875, 0.7277, 0.5794], ["Al", 0.6574, 0.3812, 0.3355], ["O", 0.2321, 0.5502, 0.1077], ["O", 0.0937, 0.2231, 0.1045], ["Hf", 0.7308, 0.1792, 0.4685], ["Hf", 0.5225, 0.6316, 0.8931], ["O", 0.9971, 0.4967, 0.747]]}, "structure_after_r2scan": {"lattice_angstrom": [[11.203, 0.0, 0.057], [0.0, 11.747, 0.315], [0.057, 0.315, 11.315]], "sites_fractional": [["Al", 0.9944, 0.3164, 0.0275], ["O", 0.2182, 0.4324, 0.751], ["Hf", 0.9425, 0.5389, 0.5014], ["O", 0.6791, 0.2412, 0.2783], ["Hf", 0.7, 0.6725, 0.3041], ["Al", 0.4951, 0.0296, 0.3269], ["Al", 0.6091, 0.2239, 0.7334], ["O", 0.756, 0.3468, 0.4517], ["O", 0.7558, 0.0316, 0.5978], ["O", 0.4875, 0.9133, 0.5721], ["O", 0.1951, 0.9854, 0.5306], ["Hf", 0.3845, 0.4326, 0.6977], ["Hf", 0.0114, 0.9156, 0.8939], ["O", 0.6726, 0.3239, 0.0147], ["O", 0.7482, 0.8022, 0.1825], ["O", 0.0387, 0.6619, 0.5688], ["O", 0.373, 0.7182, 0.9892], ["Hf", 0.0582, 0.3485, 0.7569], ["O", 0.0379, 0.7881, 0.3661], ["Al", 0.4466, 0.5162, 0.4448], ["O", 0.2704, 0.3587, 0.2865], ["O", 0.7939, 0.5722, 0.5775], ["Al", 0.2242, 0.4997, 0.2724], ["Hf", 0.4001, 0.734, 0.3022], ["O", 0.8495, 0.8699, 0.9707], ["O", 0.5169, 0.3381, 0.7862], ["O", 0.2682, 0.7716, 0.2018], ["O", 0.3924, 0.5411, 0.8316], ["O", 0.046, 0.188, 0.6547], ["O", 0.7615, 0.7993, 0.6928], ["Hf", 0.5832, 0.8512, 0.1117], ["Hf", 0.4631, 0.0737, 0.6205], ["O", 0.5837, 0.2107, 0.5744], ["O", 0.6205, 0.7825, 0.9543], ["O", 0.7975, 0.6083, 0.9835], ["Hf", 0.1406, 0.8185, 0.5178], ["Al", 0.2185, 0.2421, 0.9783], ["O", 0.873, 0.6183, 0.3442], ["Hf", 0.7819, 0.7435, 0.8755], ["O", 0.6959, 0.5015, 0.2381], ["O", 0.1849, 0.8584, 0.9409], ["O", 0.1768, 0.0288, 0.2677], ["Hf", 0.6552, 0.1762, 0.1166], ["Al", 0.9098, 0.8744, 0.3944], ["O", 0.5423, 0.6993, 0.1862], ["O", 0.4319, 0.5745, 0.5958], ["Al", 0.8395, 0.1677, 0.8799], ["Hf", 0.2029, 0.0959, 0.7038], ["Hf", 0.1883, 0.7162, 0.0637], ["Hf", 0.077, 0.6485, 0.751], ["O", 0.5084, 0.3878, 0.3829], ["Al", 0.1347, 0.0715, 0.1286], ["O", 0.7541, 0.2287, 0.7695], ["O", 0.2703, 0.1043, 0.0398], ["Hf", 0.2609, 0.4896, 0.9524], ["Hf", 0.9287, 0.0417, 0.637], ["Al", 0.0121, 0.6673, 0.2792], ["O", 0.9673, 0.9106, 0.5334], ["Hf", 0.6702, 0.8882, 0.547], ["O", 0.0892, 0.5461, 0.3365], ["O", 0.2189, 0.7477, 0.6691], ["O", 0.1226, 0.3813, 0.9522], ["O", 0.5541, 0.625, 0.3961], ["O", 0.08, 0.9677, 0.7337], ["O", 0.5444, 0.0902, 0.7649], ["O", 0.9486, 0.275, 0.8861], ["O", 0.3386, 0.5724, 0.3434], ["O", 0.9096, 0.16, 0.4855], ["O", 0.7633, 0.811, 0.421], ["O", 0.4497, 0.9478, 0.0157], ["O", 0.1615, 0.6255, 0.905], ["O", 0.6566, 0.6221, 0.7959], ["O", 0.6689, 0.0015, 0.1294], ["O", 0.8979, 0.0437, 0.8183], ["Hf", 0.7418, 0.4713, 0.0693], ["O", 0.5458, 0.4901, 0.9997], ["O", 0.8158, 0.1295, 0.0347], ["Hf", 0.8466, 0.9607, 0.1222], ["Hf", 0.348, 0.2838, 0.4178], ["O", 0.5204, 0.1864, 0.9897], ["O", 0.3804, 0.1017, 0.408], ["O", 0.4868, 0.1162, 0.1965], ["O", 0.8922, 0.3934, 0.1007], ["O", 0.1854, 0.2041, 0.8321], ["O", 0.0253, 0.9906, 0.0553], ["O", 0.3496, 0.3355, 0.9771], ["O", 0.1667, 0.2085, 0.4372], ["O", 0.4878, 0.8902, 0.2787], ["O", 0.892, 0.9795, 0.2841], ["O", 0.3126, 0.7824, 0.457], ["Al", 0.7024, 0.661, 0.652], ["Hf", 0.4112, 0.7484, 0.6121], ["O", 0.9682, 0.7593, 0.8217], ["O", 0.0286, 0.7114, 0.1324], ["O", 0.0179, 0.3859, 0.5572], ["O", 0.6213, 0.0372, 0.4182], ["Al", 0.5165, 0.3409, 0.9514], ["O", 0.3297, 0.1898, 0.6135], ["Al", 0.219, 0.0706, 0.4013], ["Al", 0.4224, 0.0878, 0.0596], ["Hf", 0.3583, 0.8721, 0.8892], ["Al", 0.0338, 0.2492, 0.5052], ["O", 0.3411, 0.4062, 0.5276], ["O", 0.335, 0.9902, 0.7524], ["O", 0.446, 0.7717, 0.7807], ["O", 0.5888, 0.7321, 0.576], ["Al", 0.6591, 0.3821, 0.3364], ["O", 0.234, 0.5444, 0.1172], ["O", 0.093, 0.2141, 0.0887], ["Hf", 0.7271, 0.1782, 0.4638], ["Hf", 0.5171, 0.6397, 0.9101], ["O", 0.989, 0.5033, 0.7546]]}, "run_times": ["r²SCAN and HSE06 on the channel's crystal in our DFT code (8 atoms): 64 s on 16 vCPUs (AMD EPYC).", "melt, quench and vibrations of the glass with PET-MAD, 6 runs (112 atoms): 1,629 to 2,533 s each on 4 vCPUs (AMD EPYC).", "r²SCAN relaxation of the glass in our DFT code, 6 runs (112 atoms): 223 to 724 s each on 16 vCPUs (AMD EPYC, Intel Xeon).", "levels of the glass in our DFT code, once with HSE06 and twice with dielectric-dependent PBE0, 6 runs (112 atoms): 414 to 774 s each on 16 vCPUs (AMD EPYC, Intel Xeon).", "melt and quench of the insulator on the channel with PET-MAD, 10 runs (268 atoms): 626 to 1,908 s each on 16 vCPUs (AMD EPYC, Intel Xeon).", "r²SCAN relaxation of the stack in our DFT code, 10 runs (268 atoms): 408 to 962 s each on 16 vCPUs (AMD EPYC, Intel Xeon)."]}